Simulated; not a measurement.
{"formula": "Nb2SnC", "space_group": "P6_3/mmc", "property": "the elastic constants, and the bulk, shear and Young's moduli", "method": {"name": "small strains, starting from the crystal as relaxed in rVV10", "program": "VASP 6.6.1", "run_in": "rVV10", "as_run": ["VASP strained the relaxed crystal, in rVV10."], "in_general": "The cell is strained slightly along each independent direction, its atoms are relaxed, and the elastic constants are read from the stresses, in the ground state's own method and magnetic order. The moduli are Hill's means for a dense polycrystal at 0 K. They say how a perfect crystal gives at first, and nothing of when it yields or breaks. Our DFT code, VASP or ABINIT gives the forces and stresses, and our own scripts fit the constants to them. Outside our DFT code they also relax the atoms, and they correct VASP's stress for its cutoff."}, "notes": ["VASP strained the relaxed crystal, in rVV10."], "structure": {"cell": {"a": 3.294, "c": 13.96}, "sites": [["Nb", "4f", "1/3", "2/3", 0.5822], ["Sn", "2c", "1/3", "2/3", 0.25], ["C", "2a", 0, 0, 0]], "relaxed_in": "rVV10", "starting_structure": "a calculated one from the Materials Project"}, "values": {"bulk_modulus_in_GPa": 155, "shear_modulus_in_GPa": 77, "Young's_modulus_in_GPa": 198}, "notes_on_the_results": {"notes": ["Elastic constants in GPa (atoms relaxed under strains of about 2%, x along a and y in the plane of a and b): C₁₁ = 241, C₁₂ = 92.9, C₁₃ = 121, C₃₃ = 243, C₄₄ = 93.4.", "A polycrystal, by Hill's mean: bulk modulus 155 GPa, shear modulus 76.8 GPa, Young's modulus 198 GPa, Poisson's ratio 0.29."]}, "run_times": {"this_calculation": ["The learned potential PET-OMat, finite-difference Hessian to precondition DFT's relaxation, 4 runs (8 atoms): 9 to 10 s each on 4 vCPUs (AMD EPYC), summing to 37 s.", "VASP, rVV10 relaxation in a fixed cell for the elastic constants, 4 runs (8 atoms, 2,205 k-points): from 6.7 min (2 steps) to 71 min (4 steps) on 16 vCPUs (AMD EPYC), summing to 2.3 h.", "Together these used 37 vCPU-hours."]}}